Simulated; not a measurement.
{"formula": "SrZnP", "space_group": "Pnma", "property": "plasma frequency and Fermi velocity", "method": {"name": "r²SCAN", "program": "The DFT code and BoltzTraP2 26.3.1", "known_error": "In our tests on 28 metals, its plasma frequencies missed the measured ones by 13% in the median and were mostly too high, most of all in the magnets Fe and FeSn, at 1.7 and 2.6 times the measured."}, "notes": ["BoltzTraP2 interpolated the bands from 320 irreducible k-points. The sums over the Fermi surface are at 300 K, without spin–orbit coupling. The plasma frequency is Drude's, unscreened. All electrons are taken to have one mean free path λ, which isn't calculated. Correlations that make electrons heavier are left out."], "structure": {"cell": {"a": 7.298, "b": 4.432, "c": 9.056}, "sites": [["Sr", "4c", 0.1364, 0.25, 0.149], ["Zn", "4c", 0.48, 0.25, 0.9044], ["P", "4c", 0.1611, 0.25, 0.8173]], "relaxed_in": "r²SCAN", "starting_structure": "a calculated one from the Alexandria database"}, "values": {"plasma_frequency_eV": 2.28, "rms_fermi_velocity_1e5_m_per_s": 3.55, "resistivity_times_mean_free_path_1e-16_ohm_m2": 36.1, "lowest_plasma_frequency_eV": 1.26, "highest_plasma_frequency_eV": 2.85, "resistivity_times_mean_free_path_along_best_axis_1e-16_ohm_m2": 22.7, "resistivity_times_mean_free_path_along_worst_axis_1e-16_ohm_m2": 101}, "ground_state": {"method": "r²SCAN", "program": "dft", "energy_above_hull_meV_per_atom": 124, "magnetic_order": "none"}, "notes_on_the_results": {"notes": ["The plasma frequency is 2.85 eV along a, 2.44 along b and 1.26 along c, with a root mean square of 2.28. On their own k-mesh, these sums have 0.39 states per eV and atom at the Fermi level.", "The resistivity times λ is 22.7 × 10⁻¹⁶ Ω m² along a, 34.3 along b and 101 along c, with a harmonic mean of 36.1."]}, "run_times": {"this_property": ["r²SCAN single point with band energies, 5 runs (12 atoms, 144 k-points): from 9 s (bands at 138 k-points) to 37 s (bands at 320 k-points) on 16 vCPUs, summing to 95 s.", "BoltzTraP2, band interpolation and Boltzmann transport, 3 runs (12 atoms, 4 bands): from 3 s (60 irreducible k-points) to 3 s (320 irreducible k-points) on 4 vCPUs (AMD EPYC), summing to 9 s.", "Together these used 26 vCPU-minutes."]}}